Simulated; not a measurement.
{"formula": "NiAu6Zn", "space_group": "P4/mmm", "property": "plasma frequency and Fermi velocity", "method": {"name": "r²SCAN", "program": "The DFT code and BoltzTraP2 26.3.1", "known_error": "In our tests on 28 metals, its plasma frequencies missed the measured ones by 13% in the median and were mostly too high, most of all in the magnets Fe and FeSn, at 1.7 and 2.6 times the measured."}, "notes": ["BoltzTraP2 interpolated the bands from 6647 irreducible k-points. The sums over the Fermi surface are at 300 K, without spin–orbit coupling. The plasma frequency is Drude's, unscreened. All electrons are taken to have one mean free path λ, which isn't calculated. Correlations that make electrons heavier are left out.", "These are the figures of the magnetic order that is given, and can change much with that order.", "The remaining notes are on the crystal's structure and ground state.", "r²SCAN can give a metal moments that are too large, or that the real one lacks, and can choose the wrong order."], "caution": "The crystal's structure or ground state is in some doubt; see the notes after the results.", "values": {"plasma_frequency_eV": 6.35, "rms_fermi_velocity_1e5_m_per_s": 8.03, "resistivity_times_mean_free_path_1e-16_ohm_m2": 10.4, "lowest_plasma_frequency_eV": 6.07, "highest_plasma_frequency_eV": 6.86, "resistivity_times_mean_free_path_along_best_axis_1e-16_ohm_m2": 9.41, "resistivity_times_mean_free_path_along_worst_axis_1e-16_ohm_m2": 11.0, "spin_polarisation_of_current_percent": 10}, "structure": {"cell": {"a": 5.696, "c": 3.999}, "sites": [["Ni", "1a", 0, 0, 0], ["Au", "2f", 0, 0.5, 0], ["Au", "4k", 0.2478, 0.2478, 0.5], ["Zn", "1c", 0.5, 0.5, 0]], "relaxed_in": "r²SCAN", "starting_structure": "a calculated one from the Alexandria database"}, "ground_state": {"method": "r²SCAN", "program": "dft", "energy_above_hull_meV_per_atom": 64, "magnetic_order": "ferromagnetic", "kind_of_order_is_decided_in_this_method": false}, "notes_on_the_results": {"notes": ["The plasma frequency is 6.07 eV in the ab plane and 6.86 along c, with a root mean square of 6.35.", "The resistivity times λ is 11.0 × 10⁻¹⁶ Ω m² in the ab plane and 9.41 along c, with a harmonic mean of 10.4.", "The mean plasma frequency is 4.70 eV for the majority spin and 4.27 eV for the minority spin, which add in squares. In these sums the two spins have 0.19 and 0.20 states per eV and atom, with root-mean-square velocities of 8.50 and 7.55 × 10⁵ m/s. With one relaxation time, the current's spin polarisation is 10%, in favour of the majority spin.", "The remaining notes are on the crystal's structure and ground state.", "The magnetic order is undecided, since the lowest states are too close to rank with confidence."]}, "run_times": {"this_property": ["r²SCAN single point with band energies, 24 runs (8 atoms, 1,024 k-points, spin-polarised): from 22 s (bands at 69 k-points) to 50 s (bands at 624 k-points) on 16 vCPUs (AMD EPYC), summing to 15 min.", "BoltzTraP2, band interpolation and Boltzmann transport, 5 runs (8 atoms, 17 bands): from 23 s (165 irreducible k-points) to 71 s (2,496 irreducible k-points) on 4 vCPUs (Intel Xeon), summing to 3.3 min.", "BoltzTraP2, band interpolation and Boltzmann transport (8 atoms, 17 bands, 6,647 irreducible k-points): 4.0 min on 32 vCPUs (Intel Xeon).", "Together these used 6.4 vCPU-hours."]}}